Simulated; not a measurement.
{"formula": "C8H12N2O6", "space_group": "P2_1/c", "property": "Bader charges", "method": {"name": "r²SCAN+rVV10, with Bader's analysis of the density", "program": "our DFT code", "known_error": "In our tests on over 100 crystals, our DFT code's and VASP's mean charges of an element differed by 0.01 e in the median, and by about 0.3 e at most, in perchlorates, where our DFT code's match a calculation with all the electrons."}, "notes": ["Sites are numbered by element in the order of the structure's list, and are given only where an element's atoms differ by 0.05 e or more.", "A Bader charge is not an oxidation state: in a salt it's usually smaller, and in an alloy it also counts how the atoms share the space.", "Our own script averages the atoms' charges, and gives any maximum of the density on a bond between two like atoms of a non-metal or metalloid to those atoms.", "The remaining notes are on the crystal's structure and ground state.", "In a crystal of molecules, the gap in r²SCAN+rVV10 was typically 35 to 45% narrower than by G₀W₀ in our tests."], "values": {"mean_charges_e": {"C": 1.0, "H": 0.16, "O": -1.21, "N": -1.31}, "charges_of_unlike_sites_e": {"C1": 0.38, "C2": 1.67, "C3": 0.39, "C4": 1.56, "H1": 0.09, "H2": 0.07, "H3": 0.07, "H4": 0.08, "H5": 0.13, "H6": 0.51, "O1": -1.15, "O2": -1.24, "O3": -1.25}, "mean_basin_volumes_Å3": {"C": 7.1, "H": 5.5, "O": 16.9, "N": 13.2}}, "structure": {"cell": {"a": 10.224, "b": 4.522, "c": 13.033, "beta": 123.37}, "sites": [["C", "4e", 0.0721, 0.0656, 0.177], ["C", "4e", 0.2592, 0.1811, 0.133], ["C", "4e", 0.3, 0.1251, 0.5597], ["C", "4e", 0.4203, 0.049, 0.9868], ["H", "4e", 0.05, 0.6188, 0.3612], ["H", "4e", 0.087, 0.6689, 0.667], ["H", "4e", 0.146, 0.1276, 0.2735], ["H", "4e", 0.1985, 0.1053, 0.4657], ["H", "4e", 0.3272, 0.5943, 0.1015], ["H", "4e", 0.458, 0.6779, 0.8674], ["O", "4e", 0.1173, 0.2613, 0.6077], ["O", "4e", 0.297, 0.563, 0.4039], ["O", "4e", 0.3471, -0.0028, 0.2067], ["N", "4e", 0.4329, 0.2642, 0.0618]], "relaxed_in": "r²SCAN+rVV10", "starting_structure": "a measured one from the Crystallography Open Database"}, "ground_state": {"method": "r²SCAN+rVV10", "program": "our DFT code", "energy_above_hull_meV_per_atom": 201, "magnetic_order": "none"}, "notes_on_the_results": {"notes": ["The remaining notes are on the crystal's structure and ground state.", "Its volume ends 8% smaller than in the measured structure from which it began. The calculation leaves out thermal and zero-point expansion."]}, "run_times": {"this_property": ["Our DFT code, r²SCAN+rVV10 single point with Bader charges (56 atoms, 80 k-points): 22 s on 16 vCPUs (AMD EPYC)."]}}